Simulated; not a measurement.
{"film": "amorphous In–Ga–Zn oxide (In:Ga:Zn = 4:1:1)", "defect": "one H in an oxygen vacancy", "method": "Plane-wave PAW DFT in VASP 6.6.1, with the potentials In_d, Ga_d_GW, Zn, O and H, at 450 eV, in a periodic amorphous cell of about 72 metal atoms, made self-consistent at the one k-point (¼, ¼, ¼). Each run begins with a rough one in PBEsol, which in a charged cell gives a BRMIX warning, as it starts from neutral atoms. Every run is a single point at a structure that r²SCAN relaxed in our DFT code, in a cell that a learned potential had quenched. A defect's structure is a minimum from a search about one site. It needn't be the lowest there, nor its charge the stable one. The cell has one defect for about 100 O, and a uniform background cancels any charge. Its O are matched to the perfect film's by the least movement, which also names any vacant site, and a distance from the defect is from the nearest of that site and its H. r²SCAN and LAK are meta-GGAs, and HSE06 is a screened hybrid. A shift is a core electron's binding energy, as XPS sees it, less its element's mean in the perfect cell. An initial-state shift has no hole, and is that of the depth of r²SCAN's 1s level, for the metals too. A shift with the hole comes from the cost in total energy of taking an electron from one atom's O 1s, In 3d, Ga 2p or Zn 2p shell and out of the cell, while the valence electrons relax, without spin, and the atoms and the other core electrons are held. That cost less the 1s level's depth is set against its mean over eight O, or two atoms of that metal, drawn at random from the perfect cell, and the difference is added to the initial-state shift. A defect's cell is aligned with the perfect one on the levels of the half of the atoms that lie furthest from the defect. The atoms described are any hydroxyl's O, the nearest metal to any H on metal and, where electrons are trapped, the nearby metal or pair of metals whose spheres gain most s electrons in r²SCAN. Beside an H, those must also match the metals that hold the electrons in our DFT code. If that leaves no O or no metal, the most changed one is added, which is that within 4 Å whose 1s level the defect moves most, up or down. In, Ga and Zn count as bonded to O within 2.65, 2.35 and 2.5 Å, and to H within 2.45, 2.2 and 2.25, and H to O within 1.3.", "film's_making": "The film is modelled by 7 cubic, periodic and stoichiometric cells of 174 atoms, with no surface and no hydrogen of their own. A learned potential cooled each from a melt, at 10 K/ps from 1,900 to 700 K, at no pressure. 1 more of this film's cells was dropped for beginning to crystallise. r²SCAN relaxed the cells to zero pressure, though a cube keeps a shear stress of about 1 GPa, and aged them: it put a vacancy (neutral, and +2) or a proton at each O, or a hydride beside each metal atom, relaxed, undid that and relaxed again, and kept any form that was over 0.04 eV lower with no O–O or metal–metal bond. A wider search can still find lower ones. A sputtered or ALD film isn't made so, and its structure may differ.", "known_errors": "An initial-state shift can have the wrong sign beside a defect: in our first 450 or so defects, r²SCAN's hole added 0.4 to 1.0 eV at a hydroxyl, and took 0.3 to 1.0 eV from a metal with trapped electrons, 0.2 ± 0.1 from a hydride's metal and 0.1 ± 0.2 from an O beside a vacancy. Beside a charged defect that was alone, with no free carriers, the shifts would be roughly 0.2 eV higher for each positive charge and lower for each negative one, which can be 100% of them, and that isn't added. The few drawn atoms leave the zero of the shifts with a hole unsure by about 0.04 eV, or 8% of a shift of 0.5 eV. In five defects' cells, a cutoff of 600 eV or four k-points moved r²SCAN's shifts by at most 0.01 eV, or 2% of their mean size. Between gases, such shifts were within about 5% of those of PySCF with all electrons, though each metal had only two or three gases. No larger cell was tried, and no second code has repeated a film.", "lab_check": "Against hydroxyls' measured O 1s shifts in eight crystalline hydroxides and oxyhydroxides, r²SCAN's were 14% (0.16 eV) off on average, mostly too small, which passes our bar of 25%. LAK's and HSE06's were 12% off. In amorphous InGaZnO₄, ZnGa₂O₄ and ZnAl₂O₄, seven separations of O 1s from a metal's line, less the same in that metal's own oxide, were 92% (0.23 eV) off in r²SCAN, which misses that bar, though the sources themselves scatter by 0.1 to 0.3 eV. The shifts of metal–metal bonds in GaSe and InSe had the right sign and were 33% too small, but are too few for a test. No shift at a vacancy or a hydride was checked.", "series": "XPS shifts: single H atoms in oxygen vacancies in amorphous In–Ga–Zn oxide (In:Ga:Zn = 4:1:1)", "cell": {"name": "cell 4, site 168", "atoms_with_no_defect": "In48 Ga12 Zn12 O102", "side_Å": 13.05, "film's_density_g/cm³": 6.37}, "charge": "−1", "hydrogen_is": "H on metal", "metals_about_the_vacant_site_in_the_perfect_film": "In2GaZn", "atoms_within_4_Å_of_the_defect_or_described_below,_by_their_numbers_in_this_cell,_xyz_in_Å": "the vacant site: 0.77 1.80 2.98; H 173: 0.00 0.00 0.00; Zn 70: -1.18 0.22 -1.25; Ga 50: 1.23 -1.22 0.13; Zn 60: 2.19 1.10 2.21; In 0: -0.16 2.05 1.49; O 146: -0.85 0.20 2.41; In 38: -1.60 -1.41 1.21; O 72: 2.49 0.20 0.28; Zn 67: 0.77 4.24 3.68; O 126: -1.63 2.02 -0.14; O 96: 1.25 -1.56 -1.68; O 120: -1.62 -1.74 -1.08; O 168: 0.28 -2.33 1.26; In 2: 0.23 -0.60 4.03; O 85: 2.14 -0.65 3.07; O 92: -1.16 3.73 2.24; O 136: -0.44 1.35 -2.60; O 164: -0.74 3.75 4.76; In 21: 2.48 1.97 -0.84; O 140: 3.95 1.89 2.16; O 171: 0.99 3.30 -0.25; In 8: -0.83 2.19 6.06; O 100: -0.78 0.16 5.75; O 139: -3.48 -0.52 0.66; Ga 49: -2.40 3.34 3.65; O 109: 1.46 5.35 2.30; O 138: 1.80 -0.43 5.76; In 10: -0.37 -2.60 -2.63; O 80: 2.72 -2.49 0.65; In 40: -0.65 3.30 -1.70; O 121: -3.20 0.40 -1.99; O 90: 3.83 2.44 5.19; In 1: 2.11 -0.63 -3.22; In 42: -3.67 1.56 -0.17; O 152: 2.06 4.97 5.03", "about_this_form": ["A wider search in r²SCAN has since found a lower form at this site and charge.", "In r²SCAN this form's highest filled level lies over the conduction edge or within 0.3 eV of it, so in a larger cell the band may take its electrons.", "Its H is bonded as at charge +1, and metals nearby trap the two further electrons. Except in Ga-rich films with no In, such forms nearly always lie over their site's form at +1 in HSE06, even with the Fermi level at the conduction edge."], "atoms": [{"line": "O 1s of atom 146", "is": "the most changed O within 4 Å", "neighbours_(and_how_many_O_each_metal_has)": "In at 2.10 Å (5 O), In at 2.15 Å (5 O), In at 2.18 Å (4 O)", "from_the_defect_Å": 2.34, "in_the_perfect_film": "Ga at 1.98 Å (6 O), Zn at 2.05 Å (5 O), In at 2.11 Å (5 O), In at 2.21 Å (6 O)", "moved_from_there_Å": 1.91, "initial-state_shift_in_r²SCAN_eV": -0.51, "of_which_the_change_from_the_perfect_film_eV": -0.86, "shift_with_the_hole_eV": {"r²SCAN": -0.96, "LAK": -0.99, "HSE06": -1.02}}, {"line": "Zn 2p of atom 70", "is": "the nearest metal to an H on metal", "neighbours": "O at 1.91, 2.02, 2.16 and 2.16 Å; H at 1.73 Å; nearest metal In at 2.98 Å", "from_the_defect_Å": 1.73, "in_the_perfect_film": "O at 1.92, 2.03, 2.05, 2.25 and 2.28 Å; nearest metal In at 2.93 Å", "moved_from_there_Å": 0.38, "initial-state_shift_in_r²SCAN_eV": 0.25, "of_which_the_change_from_the_perfect_film_eV": 0.37, "shift_with_the_hole_eV": {"r²SCAN": 0.01, "LAK": 0.02, "HSE06": -0.04}}, {"line": "In 3d of atom 0", "is": "a metal with a share of the trapped electrons", "neighbours": "O at 2.09, 2.18, 2.19 and 2.43 Å; nearest metal Zn at 2.64 Å", "from_the_defect_Å": 1.78, "in_the_perfect_film": "O at 2.10, 2.11, 2.11, 2.15 and 2.22 Å; nearest metal Zn at 3.03 Å", "moved_from_there_Å": 0.39, "s_electrons_gained_in_r²SCAN": 0.1, "initial-state_shift_in_r²SCAN_eV": 0.12, "of_which_the_change_from_the_perfect_film_eV": -0.11, "shift_with_the_hole_eV": {"r²SCAN": -0.5, "LAK": -0.53, "HSE06": -0.6}}, {"line": "Zn 2p of atom 60", "is": "a metal with a share of the trapped electrons", "neighbours": "O at 1.93, 1.94 and 2.15 Å; nearest metal In at 2.64 Å", "from_the_defect_Å": 1.76, "in_the_perfect_film": "O at 1.87, 1.95, 1.96 and 2.09 Å; nearest metal In at 2.94 Å", "moved_from_there_Å": 0.22, "s_electrons_gained_in_r²SCAN": 0.05, "initial-state_shift_in_r²SCAN_eV": 0.55, "of_which_the_change_from_the_perfect_film_eV": 0.2, "shift_with_the_hole_eV": {"r²SCAN": -0.2, "LAK": -0.29, "HSE06": -0.26}}], "other_atoms_within_4_Å": {"columns": "the atom (and its neighbours), its distance from the defect in Å, its initial-state shift in r²SCAN, and the change in that from the perfect film, in eV", "rows": ["Ga 50 (4 O and 1 H, was 6 O) 1.74 -0.07 0.07", "In 38 (5 O, was 6 O) 2.46 -0.18 -0.01", "O 72 (In2GaZn) 2.52 0.62 0.10", "Zn 67 (4 O) 2.54 0.59 0.42", "O 126 (In3Zn) 2.60 0.06 0.18", "O 96 (In2Ga, was In2GaZn) 2.61 0.01 -0.10", "O 120 (In3Zn) 2.61 -0.19 0.21", "O 168 (In2Ga, was In3Ga) 2.66 -0.42 0.04", "In 2 (5 O, was 6 O) 2.67 -0.01 -0.15", "O 85 (In2Zn2, was In2GaZn) 2.80 -0.42 -0.35", "O 92 (InGaZn2) 2.82 -0.16 -0.04", "O 136 (In2GaZn) 2.96 -0.22 -0.01", "O 164 (In2GaZn) 3.04 0.49 0.22", "In 21 (4 O) 3.28 0.36 -0.01", "O 140 (InGaZn) 3.29 0.06 -0.24", "O 171 (In3Zn) 3.46 0.40 -0.20", "In 8 (5 O) 3.50 0.11 0.14", "O 100 (In3Zn) 3.56 0.38 0.20", "O 139 (In4) 3.58 -0.20 0.11", "Ga 49 (5 O) 3.59 0.01 0.06", "O 109 (In2Zn2) 3.68 0.07 0.03", "O 138 (In3Zn, was In2Zn) 3.71 -0.33 0.12", "In 10 (6 O) 3.72 -0.16 0.07", "O 80 (In3Ga) 3.75 0.05 0.09", "In 40 (6 O) 3.77 -0.09 0.06", "O 121 (In3Zn) 3.79 -0.16 0.01", "O 90 (In2Ga) 3.84 0.10 0.14", "In 1 (5 O) 3.90 -0.11 -0.33", "In 42 (5 O) 3.99 0.28 0.24", "O 152 (InGaZn, was In2Ga) 4.00 0.07 -0.11"]}, "initial-state_shifts_in_r²SCAN_of_the_cell's_101_O": {"mean_change_from_the_perfect_film_of_the_20_within_4_Å_eV": -0.02, "greatest_eV": {"here": 0.65, "at_the_same_sites_in_the_perfect_film": 0.64}, "number_over_+0.8_eV": {"here": 0, "at_the_same_sites_in_the_perfect_film": 0}}, "rough_addition_to_the_shifts_beside_the_defect_if_it_were_alone,_with_no_background_or_free_carriers,_as_a_point_charge_in_the_film's_calculated_static_permittivity_eV": -0.18, "mean_seconds_for_one_hole_on_16_vCPUs,_with_the_last_two_starting_from_r²SCAN's_orbitals": {"the start in PBEsol": 264, "r²SCAN": 457, "LAK": 581, "HSE06": 2910}, "run_times": ["r²SCAN ground state, with core levels and field gradients, in VASP, 2 runs (174 atoms): 636 to 749 s each on 16 vCPUs (AMD EPYC, Intel Xeon).", "single points with a core hole in r²SCAN, then LAK, then HSE06, in VASP, 4 runs (174 atoms): 3,883 to 4,631 s each on 16 vCPUs (AMD EPYC, Intel Xeon).", "LAK ground state, with core levels and field gradients, in VASP (174 atoms): 679 s on 16 vCPUs (AMD EPYC).", "HSE06 ground state, with core levels and field gradients, in VASP (174 atoms): 2,878 s on 16 vCPUs (Intel Xeon)."]}